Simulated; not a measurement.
{"formula": "LiAgSr2Br6", "space_group": "R3", "property": "effective masses", "method": {"name": "r²SCAN+rVV10 without spin–orbit coupling or phonons, as the bare bands' conductivity masses, averaged over each edge's carriers at 300 K", "program": "The DFT code and BoltzTraP2 26.3.1", "known_error": "We have no test on bands as narrow as its holes', whose masses depend strongly on the functional, and whose real carriers often hop as small polarons, while in our tests the electrons' masses of 12 semiconductors were 8% off HSE06's."}, "notes": ["A carrier's mass is the harmonic mean over directions.", "The distance to the next band is the least at one k-point, among the states within 0.1 eV of the edge.", "The remaining notes are on the crystal's structure and ground state.", "r²SCAN+rVV10 puts Cu's and Ag's filled d levels too high, so such a compound's gap is typically 1 to 2 eV too narrow, and can close."], "structure": {"cell": {"a": 7.331, "c": 19.597}, "sites": [["Li", "3a", 0, 0, 0], ["Ag", "3a", 0, 0, 0.5012], ["Sr", "3a", 0, 0, 0.1995], ["Sr", "3a", 0, 0, 0.6971], ["Br", "9b", -0.0031, 0.377, 0.2607], ["Br", "9b", 0.0142, 0.6298, 0.7576]], "relaxed_in": "r²SCAN+rVV10", "starting_structure": "a calculated one from the Alexandria database"}, "values": {"electron_mass_mₑ": 0.38, "electron_masses_by_direction_mₑ": {"in the ab plane": 0.39, "along c": 0.38}, "electron_density_of_states_mass_mₑ": 0.37, "effective_density_of_conduction_states_at_300_K_per_cm3": 5.7e+18, "conduction_bottom_at": "Γ", "distance_to_the_next_conduction_band_eV": 1.69, "hole_mass_mₑ": 3.5, "hole_masses_by_direction_mₑ": {"in the ab plane": 4.9, "along c": 2.2}, "hole_density_of_states_mass_mₑ": 9.0, "effective_density_of_valence_states_at_300_K_per_cm3": 6.8e+20, "valence_top_at": "Γ", "distance_to_the_next_valence_band_eV": 0.0}, "ground_state": {"method": "r²SCAN+rVV10", "program": "dft", "energy_above_hull_meV_per_atom": 53, "magnetic_order": "none"}, "run_times": {"this_property": ["r²SCAN+rVV10 single point with band energies, 5 runs (10 atoms, 50 k-points): from 4 s (bands at 40 k-points) to 52 s (bands at 279 k-points) on 16 vCPUs, summing to 1.9 min.", "r²SCAN+rVV10 single point with band energies, 2 runs (10 atoms, 50 k-points): 11 s (bands at 1 k-point) and 12 s (bands at 3 k-points) on 4 vCPUs (Intel Xeon).", "BoltzTraP2, band interpolation and Boltzmann transport (10 atoms, 3 bands, 477 irreducible k-points): 16 s on 4 vCPUs (Intel Xeon).", "Together these used 33 vCPU-minutes."]}}